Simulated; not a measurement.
{"fragment": "cyclo[CCCHCHCH]", "formula": "C5H3", "face": "η₂-CuAl(001)", "about": "Part of a network of reactions for the thermal atomic layer deposition of CuAl on itself. The slab was cut from the crystal at rev-vdW-DF2's lattice (a = 12.064, b = 4.085, c = 6.914 Å), and is 11.3 Å thick, with its lowest 70% of atoms held and Al and Cu outermost. That cell is monoclinic, with β = 124.9°. In rev-vdW-DF2 it had the lowest surface energy of 43 endings of 6 low-index faces that aren't polar, each in its smallest cell, at chemical potentials midway between those of the film's equilibria with its two neighbouring solids. In rev-vdW-DF2's tests of this slab with Cl, CO and an adatom, a finer k-mesh than the energies' moved an energy of adsorption by up to 0.02 eV (1.6%), a wider cell (where the site was the same) by 0.01 eV (1.1%), and more held layers by 0.05 eV (3.6%), where the percentages are of those energies' mean size. The film is taken to be this form of the crystal, though it may grow in another, or be amorphous.", "method": "Plane-wave PAW DFT. rev-vdW-DF2 made the structures and vibrations, from starts that learned potentials proposed, and r²SCAN+rVV10, optB88-vdW and RPBE are single points on those structures. optB88-vdW is close kin to rev-vdW-DF2, so their agreement shows little, and RPBE has no dispersion, so it binds large fragments too weakly. A star marks what is adsorbed. Each fragment is alone in its cell on a clean face, where a film that grows is crowded and rough. Energies are electronic, with no zero-point energy unless they say so. The slab is Al60Cu55, with its lowest 80 atoms held, in a cell of 1.23 nm² by 27.5 Å, with a dipole correction. Its k-mesh is 2×2 shifted for structures and 3×3 shifted for energies, which are extrapolated from a Gaussian smearing of 0.2 eV. Each energy had a search for lower electronic states. rev-vdW-DF2's also tested for a magnet, and the other methods have spin only where it found one. Free molecules and solids were relaxed in rev-vdW-DF2 too, in cells and meshes of their own, and each method has one cutoff for them and the slab. Atoms count as bonded within 1.22 times the sum of their covalent radii plus 0.1 Å, and hollows of different stacking aren't told apart. Wavenumbers are with the slab held still, so by the reduced mass the stretch of a bond to one of its atoms is too low, by up to about half where that atom is much the lighter.", "search": "The learned potential PET-MAD relaxed 112 starts, which were made by docking it at random sites. It then tried 96 changes to the lowest. Another learned potential relaxed 144 more starts. DFT relaxed 3 of the proposed structures.", "known_errors": ["Against 9 binding energies of H, O and small molecules on Ru, Rh and Ir, derived from measurements, the mean absolute error was 0.33 eV (29% of the mean size) in rev-vdW-DF2, 0.49 (43%) in r²SCAN+rVV10, 0.33 (29%) in optB88-vdW and 0.29 (25%) in RPBE. In rev-vdW-DF2, all of them were too strong. RPBE's error is mostly that of NH₃ and two alkanes, which it binds too weakly or not at all. In rev-vdW-DF2, 7 differences between them of over 0.2 eV (0.61 on average) were 25% off, and 100% had the right sign. So rev-vdW-DF2 missed our pass mark (0.2 eV and 25%, with differences under 50% off and 85% right in sign). Trends between faces are barely tested. No measured case had a halogen, a precursor or a large ligand, or was on Mo or a compound.", "A random 75 early fragments were searched again, about three times as hard and from another seed. In rev-vdW-DF2 that found a state over 0.1 eV lower (3% of a mean formation energy) in 6 of them, by at most 0.8 eV. The larger ones among them had had about 50 to 65 starts on PET-MAD, where later ones have 112."], "formation_energy_eV": {"reaction": "5 CH4(g) → cyclo[CCCHCHCH]* + 8.5 H2(g)", "rev-vdW-DF2": 5.67, "r²SCAN+rVV10": 6.45, "optB88-vdW": 5.54, "RPBE": 7.06, "range": "1.52 eV, 25% of their mean size (0.91 eV without RPBE)", "signs": "agree"}, "in_rev-vdW-DF2": {"bonded": "C to 2 Al; C to 1 Al and 1 Cu; C to 1 Al", "bonds_to_the_slab_Å": {"C1–Al(s)": [2.01, 2.39], "C2–Al(s)": [1.98], "C2–Cu(s)": [2.28], "C7–Al(s)": [2.21]}, "own_bonds_Å": {"C1–C2": 1.47, "C2–C3": 1.44, "C3–H4": 1.09, "C3–C5": 1.4, "C5–H6": 1.09, "C1–C7": 1.45, "C5–C7": 1.43, "C7–H8": 1.09}, "bader_charge_e": -2.02, "bader_charges_e": {"C1": -0.8, "C2": -0.76, "C3": -0.1, "H4": 0.03, "C5": -0.07, "H6": 0.04, "C7": -0.39, "H8": 0.03}, "work_function_eV": {"clean": 4.09, "with_it": 4.1}, "d_band_centre_of_the_bonded_atoms_when_clean_eV": -3.45, "largest_move_of_a_slab_atom_Å": 0.45, "wavenumbers_cm-1": "124 159 199 254 261 284 574 602 745 791 826 856 856 1010 1046 1069 1106 1148 1273 1359 1380 3066 3095 3120", "poses_and_their_eV_above_it_on_the_structures_mesh": [["C to 2 Al; C to 1 Al and 1 Cu; C to 1 Al", 0.0], ["C to 1 Al and 1 Cu; C to 2 Al; C to 1 Al (×2)", 0.32], ["C to 2 Al (×2)", 0.46]], "structure_Å": "C1 0.00 0.00 1.31; C2 -1.39 -0.47 1.42; C3 -1.40 -1.56 2.37; H4 -2.29 -2.08 2.71; C5 -0.09 -1.79 2.82; H6 0.21 -2.55 3.54; C7 0.79 -0.89 2.15; H8 1.83 -0.72 2.43; Al(s) 0.57 1.53 0.15; Al(s) 0.88 -1.93 0.21; Cu(s) -1.69 -2.20 -0.03; Al(s) -2.79 0.18 0.18"}, "run_times": ["a search for a fragment's poses with the learned potential PET-MAD (123 atoms): 1,515 s on 16 vCPUs (Intel Xeon).", "relaxations with a learned potential, and not DFT (123 atoms): 18 s on one shared H100.", "rev-vdW-DF2 relaxation of a slab, 4 runs (115 to 123 atoms): 109 to 260 s each on 16 vCPUs (AMD EPYC, Intel Xeon).", "rev-vdW-DF2 single point on a slab, with a search for lower electronic states, 3 runs (115 to 123 atoms): 61 to 736 s each on 16 vCPUs (Intel Xeon).", "r²SCAN+rVV10 single point on a slab, with a search for lower electronic states, 2 runs (115 to 123 atoms): 171 to 215 s each on 16 vCPUs (AMD EPYC).", "optB88-vdW single point on a slab, with a search for lower electronic states, 2 runs (115 to 123 atoms): 254 to 266 s each on 16 vCPUs (Intel Xeon).", "RPBE single point on a slab, with a search for lower electronic states, 2 runs (115 to 123 atoms): 43 to 80 s each on 16 vCPUs (AMD EPYC, Intel Xeon).", "rev-vdW-DF2 force constants of an adsorbate by finite differences in the DFT code, 2 runs (123 atoms): 566 to 576 s each on 16 vCPUs (AMD EPYC)."]}